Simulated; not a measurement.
{"formula": "InGeS3", "space_group": "P-31m", "property": "infrared spectrum", "method": {"name": "r²SCAN+rVV10, from the harmonic vibrations at Γ and the Born charges, with the response to a field in r²SCAN", "program": "dft", "known_error": "In our tests of r²SCAN on 200 measured infrared and Raman lines of 41 crystals, half of the frequencies were within 1.6% and nine in ten within 7%, soft ones worst, but no intensity was compared with a measurement."}, "notes": ["By symmetry, the optical modes are 3A1g + 5Eg, seen in Raman spectra alone; 3A2u + 4Eu, seen in infrared spectra alone; and A1u + 2A2g, seen in neither.", "The lines are at their harmonic, transverse frequencies. Stability away from Γ wasn't calculated. Only some are described one by one, mostly the strongest. Intensities are areas, averaged over directions and for a mole of the formula as it's written. A relative one has the largest as 100, and is null where symmetry forbids the line. Brackets give the direction of the field that is absorbed. Only the main shares of the kinetic energy are given. A line with no motion named may still stretch bonds.", "The remaining notes are on the crystal's structure and ground state.", "The gap in r²SCAN+rVV10 is typically 20 to 30% too narrow, by our tests."], "caution": "Some of these results are doubtful; see the notes after them.", "structure": {"cell": {"a": 6.298, "c": 6.548}, "sites": [["In", "2c", "1/3", "2/3", 0], ["Ge", "2e", 0, 0, 0.1782], ["S", "6k", 0.3433, 0, 0.2581]], "relaxed_in": "r²SCAN+rVV10", "starting_structure": "a calculated one from the Alexandria database"}, "values": {"infrared_active_lines": 7, "strongest_line_cm-1": 193, "its_intensity_km_per_mol": 571, "total_intensity_km_per_mol": 1554, "highest_polar_longitudinal_frequency_cm-1": 415, "lines": [{"frequency_cm-1": 58, "symmetry": "A2g", "relative_intensity": null, "raman_active": false, "kinetic_energy": "In 85%, S 15%"}, {"frequency_cm-1": 120, "symmetry": "Eu (⊥ c)", "relative_intensity": 29, "raman_active": false, "kinetic_energy": "In 50%, Ge 30%, S 21%"}, {"frequency_cm-1": 193, "symmetry": "Eu (⊥ c)", "relative_intensity": 100, "raman_active": false, "kinetic_energy": "S 89%", "motion": "bends Ge₂S₆ groups"}, {"frequency_cm-1": 231, "symmetry": "Eu (⊥ c)", "relative_intensity": 24, "raman_active": false, "kinetic_energy": "S 90%", "motion": "bends Ge₂S₆ groups"}, {"frequency_cm-1": 275, "symmetry": "A2u (∥ c)", "relative_intensity": 17, "raman_active": false, "kinetic_energy": "S 70%, In 26%", "motion": "stretches In–S"}, {"frequency_cm-1": 348, "symmetry": "A2u (∥ c)", "relative_intensity": 2, "raman_active": false, "kinetic_energy": "S 90%", "motion": "stretches Ge–S symmetrically"}, {"frequency_cm-1": 389, "symmetry": "Eu (⊥ c)", "relative_intensity": 99, "raman_active": false, "kinetic_energy": "S 66%, Ge 33%", "motion": "stretches Ge–S antisymmetrically"}, {"frequency_cm-1": 391, "symmetry": "A1g", "relative_intensity": null, "raman_active": true, "kinetic_energy": "S 58%, Ge 42%", "motion": "stretches Ge–S symmetrically"}], "all_absorbing_lines_cm-1": [92, 120, 193, 231, 275, 348, 389], "their_relative_intensities": [0, 29, 100, 24, 17, 2, 99]}, "ground_state": {"method": "r²SCAN+rVV10", "program": "dft", "energy_above_hull_meV_per_atom": 0, "magnetic_order": "none"}, "notes_on_the_results": {"notes": ["The second strongest line, at 389 cm⁻¹, is 99% as strong as the strongest, so a small error could make them change places.", "The Born charges, as means over directions and each element's atoms, are 3.29 for In, 2.11 for Ge and −1.80 for S."]}, "run_times": {"this_property": ["r²SCAN+rVV10 finite-difference Γ-point phonons with their ground state (10 atoms, 81 k-points): 2.0 min on 16 vCPUs (AMD EPYC).", "r²SCAN DFPT permittivity and Born charges with their ground state (10 atoms, 81 k-points, 160-point k-mesh for the field's response in a reduced basis): 2.9 min on 16 vCPUs (Intel Xeon).", "Together these used 79 vCPU-minutes."]}}